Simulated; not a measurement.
{"material": "Au(111) on RuB₂(110) (ruthenium diboride structure)", "family": "metal films on borides", "design": {"metal": "Au(111)", "substrate": "RuB2(110)"}, "interface": "Au(111) on RuB₂(110) (ruthenium diboride structure)", "metal_structure": "fcc", "model": "A clean film on a clean face, at 0 K. It is strained to a common cell with at least six of its atoms to a layer, and never to a smaller one or a multiple of that, even where the two lattices match, so it usually meets the face at many different sites. The work of adhesion is the work to part them, or twice the metal's surface energy if that is less. The contact angle follows from it by the Young–Dupré equation.", "method": "r²SCAN+rVV10 with PAW at 450 eV, in the DFT code. The learned potential PET-MAD searched for the face's reconstruction and the film's placing, and DFT relaxed the lowest that it found, with the ceramic's lower half held and the film's outer layers rigid. There is no dipole correction. Each material's crystal and surface energy, and an insulator's band edges, were calculated once beforehand, and aren't among this design's timed runs.", "check_against_measurements": {"summary": "The work of adhesion was compared with published wetting, mostly read at second hand (Samsonov 1973, Passerone 2006 and 2007, and others). Nearly all is of liquid drops, whose works were divided by 0.78, the median ratio of the liquids' measured tensions to the calculated surface energies. On 18 pairs, changes were 1.21 J/m² off, against 1.36 for predicting none. All 18 were calculated to wet fully, though 13 were measured at over 90°, perhaps on oxidised faces. Each value is then twice the metal's surface energy, whatever the substrate. With one disputed pair, Cu on TiB₂, the method is no better than predicting no change. The height is unchecked. Those pairs are all on TiB₂, ZrB₂ and HfB₂, so the other borides are unchecked, as are films of Sb, Bi and compounds.", "properties": {"work of adhesion": {"bar": "missed, with an error in a change of 1.21 J/m² where at most 0.45 was allowed, and 55% of signs right where 80% were needed", "least_change_taken_as_resolved": "1.3 J/m²"}}}, "known_limit": "The work to part is the strained film's, while the metal's surface energy is the unstrained one. The contact angle, the cap on the work of adhesion and any interface energy therefore mix the two, and may be biased where the strain changes the film's area by over 5%, as it does in this cell. The size of that bias wasn't calculated.", "work_of_adhesion_J_per_m2": 2.45, "work_to_part_J_per_m2": 2.53, "work_to_part_before_sides_relax_J_per_m2": 2.67, "work_to_part_by_PET_MAD_J_per_m2": 1.85, "given_back_as_sides_relax_J_per_m2": {"film": 0.06, "ceramic": 0.09}, "contact_angle_degrees": 0, "metal_surface_energy_J_per_m2": 1.22, "ceramic_surface_energy_mean_of_both_faces_J_per_m2": 2.53, "first_layer_above_highest_ceramic_atom_angstrom": 2.1, "first_layer_to_nearest_ceramic_atom": {"Au–B": {"least_angstrom": 2.18, "mean_angstrom": 2.47, "film_atoms": 16, "film_atoms_near_the_least": 10, "near_means_within_angstrom": 0.35}, "Au–Ru": {"least_angstrom": 2.77, "mean_angstrom": 2.93, "film_atoms": 16, "film_atoms_near_the_least": 14, "near_means_within_angstrom": 0.35}}, "in_the_top_angstrom_of_a_cell_of_the_bare_face": "4 B and 2 Ru", "area_angstrom2": 109.9, "film_principal_strains": [0.0043, -0.0607], "angle_as_laid_between_film_shortest_in_plane_bond_and_face_shortest_repeat_degrees": 28.4, "k_mesh": [5, 2, 1], "crystals": ["RuB₂ is indexed in Pmmn, with a = 2.862 Å, b = 4.634 Å, c = 4.035 Å, as DFT relaxed it. It started from the Crystallography Open Database's entry 1510818, which PET-MAD relaxed first."], "structure_relaxed_by_PET_MAD": {"cell_angstrom": [[-5.447, 0.0, 0.0], [0.0, -20.174, 0.0], [0.0, 0.0, 28.605]], "elements": ["B", "B", "B", "B", "B", "B", "B", "B", "B", "B", "Ru", "Ru", "Ru", "Ru", "Ru", "Ru", "Ru", "Ru", "Ru", "Ru", "B", "B", "B", "B", "B", "B", "B", "B", "B", "B", "B", "B", "B", "B", "B", "B", "B", "B", "B", "B", "Ru", "Ru", "Ru", "Ru", "Ru", "Ru", "Ru", "Ru", "Ru", "Ru", "B", "B", "B", "B", "B", "B", "B", "B", "B", "B", "B", "B", "B", "B", "B", "B", "B", "B", "B", "B", "Ru", "Ru", "Ru", "Ru", "Ru", "Ru", "Ru", "Ru", "Ru", "Ru", "B", "B", "B", "B", "B", "B", "B", "B", "B", "B", "B", "B", "B", "B", "B", "B", "B", "B", "B", "B", "Ru", "Ru", "Ru", "Ru", "Ru", "Ru", "Ru", "Ru", "Ru", "Ru", "B", "B", "B", "B", "B", "B", "B", "B", "B", "B", "Au", "Au", "Au", "Au", "Au", "Au", "Au", "Au", "Au", "Au", "Au", "Au", "Au", "Au", "Au", "Au", "Au", "Au", "Au", "Au", "Au", "Au", "Au", "Au", "Au", "Au", "Au", "Au", "Au", "Au", "Au", "Au", "Au", "Au", "Au", "Au", "Au", "Au", "Au", "Au", "Au", "Au", "Au", "Au", "Au", "Au", "Au", "Au", "Au", "Au", "Au", "Au", "Au", "Au", "Au", "Au", "Au", "Au", "Au", "Au", "Au", "Au", "Au", "Au"], "positions_angstrom": [[-1.672, -14.698, 5.5], [-1.672, -10.663, 5.5], [-1.672, -6.628, 5.5], [-1.672, -2.593, 5.5], [-1.672, -18.732, 5.5], [-4.396, -13.545, 5.5], [-4.396, -9.51, 5.5], [-4.396, -5.475, 5.5], [-4.396, -1.441, 5.5], [-4.396, -17.58, 5.5], [-2.494, -12.718, 5.904], [-2.494, -8.683, 5.904], [-2.494, -4.648, 5.904], [-2.494, -0.614, 5.904], [-2.494, -16.753, 5.904], [-5.218, -15.525, 5.906], [-5.218, -11.49, 5.906], [-5.218, -7.455, 5.906], [-5.218, -3.42, 5.906], [-5.218, -19.56, 5.906], [-0.543, -13.545, 6.182], [-0.543, -9.51, 6.182], [-0.543, -5.476, 6.182], [-0.543, -1.441, 6.182], [-0.543, -17.58, 6.182], [-3.267, -14.697, 6.18], [-3.267, -10.662, 6.18], [-3.267, -6.627, 6.18], [-3.267, -2.593, 6.18], [-3.267, -18.732, 6.18], [-0.165, -14.674, 7.791], [-0.165, -10.639, 7.791], [-0.165, -6.604, 7.791], [-0.165, -2.57, 7.791], [-0.165, -18.709, 7.791], [-2.888, -13.57, 7.791], [-2.888, -9.535, 7.791], [-2.888, -5.5, 7.791], [-2.888, -1.465, 7.791], [-2.888, -17.604, 7.791], [-0.932, -12.714, 8.297], [-0.932, -8.679, 8.297], [-0.932, -4.644, 8.297], [-0.932, -0.609, 8.297], [-0.932, -16.748, 8.297], [-3.655, -15.53, 8.296], [-3.655, -11.495, 8.296], [-3.655, -7.46, 8.296], [-3.655, -3.425, 8.296], [-3.655, -19.565, 8.296], [-4.43, -13.567, 8.753], [-4.43, -9.532, 8.753], [-4.43, -5.498, 8.753], [-4.43, -1.463, 8.753], [-4.43, -17.602, 8.753], [-1.707, -14.676, 8.753], [-1.707, -10.642, 8.753], [-1.707, -6.607, 8.753], [-1.707, -2.572, 8.753], [-1.707, -18.711, 8.753], [-4.108, -14.673, 10.224], [-4.104, -10.639, 10.225], [-4.089, -6.604, 10.236], [-4.102, -2.574, 10.225], [-4.111, -18.716, 10.226], [-1.386, -13.564, 10.226], [-1.377, -9.531, 10.224], [-1.365, -5.502, 10.235], [-1.38, -1.466, 10.224], [-1.384, -17.607, 10.224], [-4.874, -12.716, 10.708], [-4.881, -8.685, 10.7], [-4.861, -4.653, 10.719], [-4.886, -0.619, 10.692], [-4.888, -16.762, 10.692], [-2.166, -15.52, 10.69], [-2.165, -11.488, 10.688], [-2.14, -7.455, 10.716], [-2.162, -3.422, 10.696], [-2.156, -19.566, 10.705], [-2.93, -13.562, 11.199], [-2.927, -9.534, 11.187], [-2.906, -5.495, 11.214], [-2.929, -1.469, 11.19], [-2.929, -17.608, 11.179], [-0.206, -14.674, 11.181], [-0.206, -10.639, 11.191], [-0.184, -6.613, 11.216], [-0.206, -2.574, 11.189], [-0.21, -18.721, 11.2], [-2.603, -14.68, 12.723], [-2.567, -10.643, 12.718], [-2.538, -6.608, 12.73], [-2.568, -2.565, 12.741], [-2.605, -18.709, 12.725], [-5.325, -13.577, 12.723], [-5.288, -9.548, 12.739], [-5.262, -5.504, 12.729], [-5.29, -1.47, 12.717], [-5.324, -17.608, 12.722], [-3.367, -12.715, 13.155], [-3.356, -8.668, 13.09], [-3.309, -4.638, 13.165], [-3.357, -0.597, 13.084], [-3.376, -16.724, 13.069], [-0.656, -15.562, 13.069], [-0.635, -11.514, 13.08], [-0.588, -7.475, 13.165], [-0.638, -3.445, 13.088], [-0.649, -19.572, 13.15], [-1.451, -13.578, 13.54], [-1.433, -9.524, 13.546], [-1.385, -5.496, 13.576], [-1.42, -1.438, 13.557], [-1.463, -17.582, 13.547], [-4.188, -14.707, 13.548], [-4.144, -10.676, 13.56], [-4.109, -6.618, 13.572], [-4.159, -2.589, 13.556], [-4.177, -18.707, 13.546], [-4.647, -13.705, 15.653], [-3.496, -31.293, 15.669], [-4.658, -18.725, 15.674], [-3.376, -16.192, 15.786], [-7.383, -13.588, 15.668], [-6.174, -31.307, 15.818], [-4.758, -23.632, 15.554], [-3.458, -21.187, 15.82], [-7.373, -18.59, 15.651], [-6.099, -16.114, 15.779], [-4.737, -28.725, 15.71], [-3.586, -26.211, 15.693], [-7.478, -23.744, 15.708], [-6.23, -21.172, 15.671], [-7.458, -28.839, 15.552], [-6.306, -26.255, 15.689], [-6.134, -14.516, 18.216], [-4.806, -32.19, 18.232], [-6.128, -19.589, 18.193], [-4.773, -17.067, 18.235], [-3.407, -14.532, 18.222], [-7.541, -32.178, 18.226], [-6.174, -24.633, 18.179], [-4.806, -22.114, 18.208], [-3.403, -19.572, 18.227], [-7.49, -17.062, 18.25], [-6.185, -29.645, 18.198], [-4.843, -27.137, 18.214], [-3.46, -24.622, 18.169], [-7.523, -22.117, 18.232], [-3.458, -29.662, 18.186], [-7.568, -27.156, 18.171], [-7.552, -15.414, 20.737], [-6.191, -12.892, 20.737], [-7.552, -20.457, 20.737], [-6.191, -17.935, 20.737], [-4.829, -15.414, 20.737], [-3.467, -12.892, 20.737], [-7.552, -25.5, 20.737], [-6.191, -22.979, 20.737], [-4.829, -20.457, 20.737], [-3.467, -17.935, 20.737], [-7.552, -30.544, 20.737], [-6.191, -28.022, 20.737], [-4.829, -25.5, 20.737], [-3.467, -22.979, 20.737], [-4.829, -30.544, 20.737], [-3.467, -28.022, 20.737], [-4.829, -13.732, 23.105], [-3.467, -31.385, 23.105], [-4.829, -18.776, 23.105], [-3.467, -16.254, 23.105], [-7.552, -13.732, 23.105], [-6.191, -31.385, 23.105], [-4.829, -23.819, 23.105], [-3.467, -21.298, 23.105], [-7.552, -18.776, 23.105], [-6.191, -16.254, 23.105], [-4.829, -28.863, 23.105], [-3.467, -26.341, 23.105], [-7.552, -23.819, 23.105], [-6.191, -21.298, 23.105], [-7.552, -28.863, 23.105], [-6.191, -26.341, 23.105]]}, "structure_relaxed_by_DFT": {"cell_angstrom": [[-5.447, 0.0, 0.0], [0.0, -20.174, 0.0], [0.0, 0.0, 28.605]], "elements": ["B", "B", "B", "B", "B", "B", "B", "B", "B", "B", "Ru", "Ru", "Ru", "Ru", "Ru", "Ru", "Ru", "Ru", "Ru", "Ru", "B", "B", "B", "B", "B", "B", "B", "B", "B", "B", "B", "B", "B", "B", "B", "B", "B", "B", "B", "B", "Ru", "Ru", "Ru", "Ru", "Ru", "Ru", "Ru", "Ru", "Ru", "Ru", "B", "B", "B", "B", "B", "B", "B", "B", "B", "B", "B", "B", "B", "B", "B", "B", "B", "B", "B", "B", "Ru", "Ru", "Ru", "Ru", "Ru", "Ru", "Ru", "Ru", "Ru", "Ru", "B", "B", "B", "B", "B", "B", "B", "B", "B", "B", "B", "B", "B", "B", "B", "B", "B", "B", "B", "B", "Ru", "Ru", "Ru", "Ru", "Ru", "Ru", "Ru", "Ru", "Ru", "Ru", "B", "B", "B", "B", "B", "B", "B", "B", "B", "B", "Au", "Au", "Au", "Au", "Au", "Au", "Au", "Au", "Au", "Au", "Au", "Au", "Au", "Au", "Au", "Au", "Au", "Au", "Au", "Au", "Au", "Au", "Au", "Au", "Au", "Au", "Au", "Au", "Au", "Au", "Au", "Au", "Au", "Au", "Au", "Au", "Au", "Au", "Au", "Au", "Au", "Au", "Au", "Au", "Au", "Au", "Au", "Au", "Au", "Au", "Au", "Au", "Au", "Au", "Au", "Au", "Au", "Au", "Au", "Au", "Au", "Au", "Au", "Au"], "positions_angstrom": [[-1.672, -14.698, 5.5], [-1.672, -10.663, 5.5], [-1.672, -6.628, 5.5], [-1.672, -2.593, 5.5], [-1.672, -18.732, 5.5], [-4.396, -13.545, 5.5], [-4.396, -9.51, 5.5], [-4.396, -5.475, 5.5], [-4.396, -1.441, 5.5], [-4.396, -17.58, 5.5], [-2.494, -12.718, 5.904], [-2.494, -8.683, 5.904], [-2.494, -4.648, 5.904], [-2.494, -0.614, 5.904], [-2.494, -16.753, 5.904], [-5.218, -15.525, 5.906], [-5.218, -11.49, 5.906], [-5.218, -7.455, 5.906], [-5.218, -3.42, 5.906], [-5.218, -19.56, 5.906], [-0.543, -13.545, 6.182], [-0.543, -9.51, 6.182], [-0.543, -5.476, 6.182], [-0.543, -1.441, 6.182], [-0.543, -17.58, 6.182], [-3.267, -14.697, 6.18], [-3.267, -10.662, 6.18], [-3.267, -6.627, 6.18], [-3.267, -2.593, 6.18], [-3.267, -18.732, 6.18], [-0.165, -14.674, 7.791], [-0.165, -10.639, 7.791], [-0.165, -6.604, 7.791], [-0.165, -2.57, 7.791], [-0.165, -18.709, 7.791], [-2.888, -13.57, 7.791], [-2.888, -9.535, 7.791], [-2.888, -5.5, 7.791], [-2.888, -1.465, 7.791], [-2.888, -17.604, 7.791], [-0.932, -12.714, 8.297], [-0.932, -8.679, 8.297], [-0.932, -4.644, 8.297], [-0.932, -0.609, 8.297], [-0.932, -16.748, 8.297], [-3.655, -15.53, 8.296], [-3.655, -11.495, 8.296], [-3.655, -7.46, 8.296], [-3.655, -3.425, 8.296], [-3.655, -19.565, 8.296], [-4.43, -13.567, 8.753], [-4.43, -9.532, 8.753], [-4.43, -5.498, 8.753], [-4.43, -1.463, 8.753], [-4.43, -17.602, 8.753], [-1.707, -14.676, 8.753], [-1.707, -10.642, 8.753], [-1.707, -6.607, 8.753], [-1.707, -2.572, 8.753], [-1.707, -18.711, 8.753], [-4.106, -14.67, 10.224], [-4.101, -10.633, 10.226], [-4.09, -6.6, 10.233], [-4.098, -2.567, 10.226], [-4.108, -18.708, 10.227], [-1.385, -13.572, 10.226], [-1.375, -9.538, 10.226], [-1.367, -5.505, 10.233], [-1.378, -1.472, 10.227], [-1.383, -17.61, 10.225], [-4.884, -12.712, 10.702], [-4.882, -8.68, 10.707], [-4.867, -4.646, 10.718], [-4.882, -0.615, 10.702], [-4.889, -16.752, 10.701], [-2.166, -15.528, 10.7], [-2.158, -11.49, 10.702], [-2.143, -7.459, 10.719], [-2.159, -3.425, 10.708], [-2.161, -19.567, 10.702], [-2.925, -13.567, 11.191], [-2.92, -9.533, 11.19], [-2.906, -5.497, 11.206], [-2.918, -1.469, 11.197], [-2.924, -17.607, 11.184], [-0.2, -14.673, 11.184], [-0.194, -10.636, 11.197], [-0.182, -6.608, 11.205], [-0.197, -2.572, 11.19], [-0.202, -18.713, 11.192], [-2.591, -14.684, 12.724], [-2.547, -10.638, 12.723], [-2.53, -6.606, 12.729], [-2.554, -2.57, 12.753], [-2.584, -18.709, 12.724], [-5.305, -13.57, 12.723], [-5.276, -9.536, 12.752], [-5.253, -5.5, 12.728], [-5.272, -1.467, 12.723], [-5.315, -17.595, 12.726], [-3.344, -12.701, 13.09], [-3.333, -8.666, 13.074], [-3.298, -4.635, 13.121], [-3.332, -0.595, 13.078], [-3.354, -16.727, 13.069], [-0.63, -15.55, 13.07], [-0.607, -11.51, 13.078], [-0.572, -7.47, 13.121], [-0.61, -3.441, 13.075], [-0.623, -19.577, 13.092], [-1.432, -13.578, 13.546], [-1.405, -9.534, 13.6], [-1.365, -5.503, 13.601], [-1.391, -1.446, 13.573], [-1.435, -17.604, 13.598], [-4.157, -14.675, 13.601], [-4.114, -10.66, 13.572], [-4.088, -6.603, 13.602], [-4.131, -2.571, 13.601], [-4.157, -18.701, 13.55], [-4.531, -13.708, 15.63], [-3.454, -31.288, 15.663], [-4.548, -18.691, 15.69], [-3.28, -16.194, 15.798], [-7.27, -13.597, 15.687], [-6.133, -31.296, 15.816], [-4.72, -23.631, 15.585], [-3.422, -21.171, 15.816], [-7.256, -18.578, 15.633], [-6.002, -16.092, 15.802], [-4.712, -28.726, 15.698], [-3.602, -26.214, 15.705], [-7.442, -23.726, 15.697], [-6.19, -21.172, 15.666], [-7.434, -28.829, 15.582], [-6.325, -26.244, 15.701], [-6.103, -14.511, 18.216], [-4.781, -32.19, 18.206], [-6.1, -19.591, 18.167], [-4.746, -17.068, 18.225], [-3.376, -14.529, 18.2], [-7.515, -32.172, 18.204], [-6.153, -24.633, 18.165], [-4.792, -22.109, 18.186], [-3.372, -19.572, 18.213], [-7.458, -17.063, 18.23], [-6.159, -29.639, 18.183], [-4.824, -27.132, 18.2], [-3.438, -24.616, 18.152], [-7.507, -22.115, 18.214], [-3.435, -29.661, 18.156], [-7.555, -27.151, 18.171], [-7.535, -15.41, 20.667], [-6.173, -12.889, 20.667], [-7.535, -20.454, 20.667], [-6.173, -17.932, 20.667], [-4.811, -15.41, 20.667], [-3.45, -12.889, 20.667], [-7.535, -25.498, 20.667], [-6.173, -22.976, 20.667], [-4.811, -20.454, 20.667], [-3.45, -17.932, 20.667], [-7.535, -30.541, 20.667], [-6.173, -28.019, 20.667], [-4.811, -25.498, 20.667], [-3.45, -22.976, 20.667], [-4.811, -30.541, 20.667], [-3.45, -28.019, 20.667], [-4.812, -13.729, 23.034], [-3.45, -31.382, 23.034], [-4.812, -18.773, 23.034], [-3.45, -16.251, 23.034], [-7.535, -13.729, 23.034], [-6.173, -31.382, 23.034], [-4.812, -23.816, 23.034], [-3.45, -21.295, 23.034], [-7.535, -18.773, 23.034], [-6.173, -16.251, 23.034], [-4.812, -28.86, 23.034], [-3.45, -26.338, 23.034], [-7.535, -23.816, 23.034], [-6.173, -21.295, 23.034], [-7.535, -28.86, 23.034], [-6.173, -26.338, 23.034]]}, "work_of_adhesion_is_capped": "The calculated work to part is larger than the metal's own work of cohesion, so the work of adhesion is the latter. The work to part is the interface's, and a margin of under about 0.1 J/m² doesn't settle which would break first.", "run_times": ["search of a film's placings with PET-MAD (184 atoms): 95 s on 16 vCPUs (AMD EPYC).", "r²SCAN+rVV10 relaxation of a slab, 5 runs (64 to 184 atoms): 82 to 1,542 s each on 16 vCPUs (AMD EPYC, Intel Xeon)."]}